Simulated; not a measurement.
{"formula": "CaLaZn", "space_group": "I4mm", "property": "relaxed structure and formation energy", "method": {"name": "r²SCAN", "program": "dft", "known_error": "On alloys and other crystals with few anions or none in our tests, it missed measured formation enthalpies by 0.05 eV per atom and volumes by 1.5% on average. Its competing phases and elements may have used any of our builds. Put on one zero, their energies agreed within 0.13 meV per atom in nine of ten, but about one magnetic run in fifty ended in another state."}, "notes": ["A learned potential took the relaxation's first steps, and DFT finished it. No distortion of lower symmetry was looked for, except any that an order of spins or orbitals brings, so the crystal may be unstable against one.", "The states at the Fermi level are averaged over about 0.1 eV.", "The formation energy is relative to fcc Ca, double hcp La and hcp Zn.", "Our list of phases has no other structure of this formula, so none was compared."], "structure": {"cell": {"a": 3.674, "c": 13.673}, "sites": [["Ca", "2a", 0, 0, 0], ["La", "2a", 0, 0, 0.2667], ["Zn", "2a", 0, 0, 0.6326]], "relaxed_in": "r²SCAN", "before_relaxation": {"source": "a calculated one from the Alexandria database", "space_group": "I4mm", "cell": {"a": 3.7, "c": 13.469}, "sites": [["Ca", "2a", 0, 0, 0], ["La", "2a", 0, 0, 0.2711], ["Zn", "2a", 0, 0, 0.6363]]}}, "values": {"formation_energy_eV_per_atom": null, "energy_above_hull_meV_per_atom": 36, "cohesive_energy_eV_per_atom": 2.68, "band_gap_eV": 0.0, "states_at_fermi_level_per_eV_per_atom": 0.72, "unenhanced_sommerfeld_coefficient_mJ_per_K2_per_mol_of_atoms": 1.7, "density_g_per_cm3": 4.4, "volume_Å3_per_atom": 30.76, "magnetic_order": "antiferromagnetic", "kind_of_order_is_decided_in_this_method": true, "net_moment_μB_per_formula_unit": 0.0, "dimensions_of_bonding": 3, "is_polar": true, "nearest_neighbours_Å": {"Ca–Zn": 3.17, "La–Zn": 3.18}, "neighbours": {"Ca": "4 Zn at 3.17 Å, 5 La (1 at 3.65 and 4 at 4.11 Å) and 4 Ca at 3.67 Å", "La": "4 Zn at 3.18 Å, 5 Ca (1 at 3.65 and 4 at 4.11 Å) and 4 La at 3.67 Å", "Zn": "4 Ca at 3.17 Å and 4 La at 3.18 Å"}, "shortest_distances_of_other_pairs_Å": {"Zn–Zn": 3.67}, "lowest_mixture_of_other_formulas": [{"formula": "CaLaZn2", "space_group": "Fm-3m", "share_of_atoms": 0.444, "formation_energy_eV_per_atom": -0.322, "structure_is_from": "the Materials Project"}, {"formula": "La2Zn", "space_group": "I4/mmm", "share_of_atoms": 0.333, "formation_energy_eV_per_atom": null, "structure_is_by_analogy": true}, {"formula": "Ca", "share_of_atoms": 0.222}], "energy_above_that_mixture_meV_per_atom": 36}, "notes_on_the_results": {"notes": ["The hull is built from a list of measured and predicted phases of these elements, in the same method. Most of those were relaxed by a learned potential and then loosely by DFT, which in a few left the potential's cell as it was. Unlike the crystal, the competing phases and elements weren't searched for opposed orders of spins that no one atom holds, which could lower some of them.", "Each spin is spread over several atoms or lies between them. The spin density's absolute value adds up to 0.39 μB per formula unit, and the moments within atomic spheres, without their signs, to 0.16. The state that counts as parallel spins has a net moment of 0.14 μB per formula unit, though part of that state's own spin density is opposed, so that its absolute value adds up to 0.22. DFT often gives a metal weak moments that the real one lacks, so this one's may not be real."]}, "run_times": {"relaxation_and_ground_state": ["The learned potential PET-MAD, first guess at the structure, which DFT may not use (3 atoms): 12 s on 4 vCPUs (AMD EPYC).", "r²SCAN single point, 8 runs: from 6 s (3 atoms, 400 k-points, light settings) to 22 s (6 atoms, 200 k-points, spin-polarised, light settings) on 4 vCPUs (AMD EPYC), summing to 1.8 min.", "r²SCAN single point (6 atoms, 288 k-points, spin-polarised, light settings): 10 s on 16 vCPUs (AMD EPYC).", "r²SCAN relaxation (3 atoms, 400 k-points, spin-polarised, 5 steps): 23 s on 4 vCPUs (AMD EPYC).", "r²SCAN relaxation, 2 runs (3 atoms, 2,352 k-points): 12 s (5 steps) and 25 s (spin-polarised, 4 steps) on 16 vCPUs (AMD EPYC).", "r²SCAN single point, 7 runs (spin-polarised): from 21 s (3 atoms, 200 k-points, light settings) to 8.3 min (6 atoms, 3,200 k-points) on 4 vCPUs (Intel Xeon), summing to 19 min.", "r²SCAN single point (6 atoms, 3,200 k-points, spin-polarised): 17 min on 4 vCPUs (Intel Xeon).", "r²SCAN single point with band energies (6 atoms, 1,176 k-points, bands at 141 k-points, spin-polarised): 2.2 min on 4 vCPUs (Intel Xeon).", "Together these used 2.9 vCPU-hours."]}}